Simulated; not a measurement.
{"formula": "Zr2TiInO", "space_group": "P4/mmm", "property": "optical response and colour of a metal", "method": {"name": "r²SCAN", "program": "dft", "known_error": "In our tests on 21 metals, its reflectance near 633 nm missed the measured one by 4 percentage points in the median, but by 19 to 28 in copper, TiN and AuAl₂, and in an earlier test by 38 in VN."}, "notes": ["The spectrum is that of independent particles, without local fields or spin–orbit coupling. The free electrons' damping isn't calculated, but taken as 0.1 eV. The transitions between bands are smeared by 0.1 eV, and their lifetimes, which would smooth peaks and dips, are left out.", "A reflectance is a flat surface's at normal incidence, and the colour is that of its mirror reflection in daylight. They and ε are means over polarisations. The film is free-standing and has that mean ε, and the sunlight is AM1.5G. The sphere is far smaller than the wavelength, and a value for a range is a mean over photon energy.", "These are the figures of the magnetic order that is given, and can change much with that order. The plasma energy and colour can be far off if the moments are false.", "The lowest plasmon is taken as the first energy at which ε₁ rises through zero with an ε₂ under 2, or under 5 if that zero is sharp. The strongest peak of energy loss can lie far higher. Over 8 eV ε₁ often grazes zero, so the plasmon can be many eV wide, and another zero could have counted. Its energy hasn't been tested against measurement."], "caution": "The crystal's structure or ground state is in some doubt; see the notes after the results.", "values": {"unscreened_plasma_energy_of_free_electrons_eV": 2.79, "least_unscreened_plasma_energy_over_polarisations_eV": 2.21, "polarisation_of_plasmon_and_onset": "across c", "lowest_plasmon_eV": 14.81, "interband_onset_eV": null, "reflectance_percent": {"450 nm": 53, "550 nm": 58, "633 nm": 56, "650 nm": 57}, "permittivity_at_633_nm": {"ε1": -0.03, "ε2": 26}, "interband_ε2": {"0.5 eV": 57, "0.75 eV": 43, "1 eV": 36, "1.25 eV": 26, "1.5 eV": 24, "2 eV": 25, "3 eV": 13, "5 eV": 6.7}, "plasmonic_quality_−ε1/ε2_at_633_nm": 0.0, "colour_CIELAB": {"L*": 80, "a*": -2, "b*": 4, "C*": 4}, "sunlight_absorbed_by_an_opaque_piece_percent": 43, "daylight_through_a_10_nm_film_percent": 20, "width_of_hyperbolic_range_eV": 0.0, "absorption_of_a_small_sphere_in_water_um2_per_um3": {"400 to 700 nm": 15, "700 to 1350 nm": 4.8}, "mean_interband_ε2_from_800_to_2500_nm": 36}, "structure": {"cell": {"a": 4.618, "c": 4.001}, "sites": [["Zr", "2e", 0, 0.5, 0.5], ["Ti", "1a", 0, 0, 0], ["In", "1c", 0.5, 0.5, 0], ["O", "1b", 0, 0, 0.5]], "relaxed_in": "r²SCAN", "starting_structure": "a calculated one from the Alexandria database"}, "ground_state": {"method": "r²SCAN", "program": "dft", "energy_above_hull_meV_per_atom": 88, "magnetic_order": "ferromagnetic"}, "notes_on_the_results": {"notes": ["The free electrons' plasma energy is 2.79 eV (3.0 across c and 2.2 along c). The plasmon is given for light polarised across c, where the crystal conducts best. That polarisation's ε₁ first rises through zero at 0.73 eV, but with an ε₂ of 50 that is too damped to count as a plasmon. The lowest zero that is sharp, or has little loss, is the plasmon at 14.81 eV.", "Up to 8 eV, the mean ε₂ of the transitions between bands has a local peak of 7.7 at 6.2 eV. For light polarised across c, the ε₂ of the transitions between bands is already over 1 at 0.3 eV, the lowest energy that is looked at, so no onset is given. A clear window, in which it stays under 1 just above the plasmon, is looked for only where the plasmon lies under 5 eV.", "At 633 nm, by axis, ε is 1.6 + 20i across c and −3.3 + 39i along c. Depending on the polarisation, it reflects 52% across c and 65% along c, a contrast of 13 points.", "The absorption of a small sphere of it in water has no strong, clear peak between 0.5 and 5 eV, but rises to 72 μm² per μm³ by 5 eV. The sphere's plasmon needs ε₁ near −3.5 and a small ε₂.", "From 5.17 eV to 6.11 eV, ε₁ is negative for one polarisation and positive for another, and that is the widest of several such stretches. But to count as hyperbolic it has to be larger in size than ε₂ in both, and no such range is 0.05 eV wide. Within that stretch it comes nearest at 5.91 eV, where ε is −2.0 + 6.9i across c and 2.6 + 8.9i along c.", "The remaining notes are on the crystal's structure and ground state.", "DFT often gives a metal weak moments that the real one lacks, so this one's may not be real."]}, "run_times": {"this_property": ["r²SCAN single point with independent-particle optics (5 atoms, 1,008 k-points, 252-point k-mesh for the optics, 70 bands, k·p interpolation between the k-points, spin-polarised): 65 s on 4 vCPUs (Intel Xeon)."]}}